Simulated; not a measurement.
{"formula": "Li2Ti6O13", "space_group": "C2/m", "property": "point defect", "of": {"defect": "Cl on O's site", "site": ["O", "4i", 0.1584, 0, 0.9049]}, "method": {"name": "HSE06 supercell at one k-point, with the atoms held where r²SCAN left them after a search in PBEsol, and corrected for its size", "program": "VASP 6.6.1, with our DFT code for the band gap and the permittivities, and pydefect 0.10.1 for the correction"}, "notes": ["Only the nearest neighbours are listed, so longer bonds may be left out.", "In such a compound of Ti, HSE06's gap may be too wide as well as too narrow, and the levels' depths err with it.", "The remaining notes are on the crystal's structure and ground state.", "In a wide-gap oxide of Ti, V, Nb, Ta, Mo or W, the gap in r²SCAN is typically 0 to 15% below the measured edge of absorption, by our tests."], "caution": "Some of these results are doubtful; see the notes after them.", "structure": {"cell": {"a": 15.377, "b": 3.743, "c": 9.163, "beta": 99.5}, "sites": [["Li", "4i", 0.049, 0, 0.7527], ["Ti", "4i", 0.115, 0, 0.0939], ["Ti", "4i", 0.167, 0, 0.4354], ["Ti", "4i", 0.2295, 0, 0.7711], ["O", "2a", 0, 0, 0], ["O", "4i", 0.0736, 0, 0.2879], ["O", "4i", 0.1292, 0, 0.6129], ["O", "4i", 0.1584, 0, 0.9049], ["O", "4i", 0.2389, 0, 0.2432], ["O", "4i", 0.2958, 0, 0.5725], ["O", "4i", 0.3531, 0, 0.8878]], "relaxed_in": "r²SCAN", "starting_structure": "a measured one from the Crystallography Open Database"}, "values": {"host_band_gap_eV": 4.63, "stable_charges": [1, 0], "further_charges_may_be_stable": true, "transition_levels": [{"charges": "+1/0", "above_valence_band_eV": 3.88, "below_conduction_band_eV": 0.75}]}, "ground_state": {"method": "r²SCAN", "program": "our DFT code", "energy_above_hull_meV_per_atom": 27, "magnetic_order": "none"}, "notes_on_the_results": {"notes": ["Charges from +1 to −1 were calculated, in a supercell of 63 atoms whose images lie 9.5 Å apart. There, at one mean-value k-point, away from Γ, VASP relaxed 14 defect structures with PBEsol, and then, with r²SCAN, the best at each charge that the defect held. A relaxation stops, often at its first step in the second functional, once it is predicted to gain under 4 meV more in the first or 8 meV in the second, and that gain is counted. One that runs out of steps may have up to 50 meV left. The size correction (after Kumagai and Oba) uses a static permittivity of 15 to 43 by axis. Of three sites it is on the one that is lowest at a charge of +1, by 0.18 and 1.21 eV in PBEsol. Its other charges were started only there, and on another site its levels may differ. Of the seven sites that O has, only three were calculated.", "VASP then ran HSE06 on three of the defect's structures and on the perfect cell, with the atoms held. Those are the states that were stable in r²SCAN or might become so, and the hybrid hasn't tested any other charge. The valence-band top is the perfect cell's highest level, moved by r²SCAN's step from its k-point to the true top, and the gap of 4.6 eV is HSE06's by our DFT code.", "As the Fermi level rises through the gap, the defect's charge goes from +1 to 0. (+1/0) lies 3.88 eV above the valence-band top and 0.75 eV below the conduction-band bottom. No negative state was found to be stable in the gap (but no starting structure put a second electron into the first one's distortion).", "Counting from the valence-band top, the study from r²SCAN's energies, in the same gap, has (+1/0) at 3.88 eV. That study's energy at a charge of 0 isn't plain r²SCAN's, whose self-interaction tends to spread a carrier. The trapped electron's energy is taken from its orbital, as calculated in the same structure without that carrier.", "At a charge of +1, it has 1 Li at 2.30 Å, 2 Ti at 2.34 to 2.42 Å and 3 O at 2.64 to 2.78 Å, where O had 2 Ti at 1.77 to 1.96 Å, 1 Li at 2.00 Å and 3 O at 2.64 to 2.72 Å, and lies 0.6 Å off the site, and one Li atom has moved 0.8 Å away from the defect's site. At a charge of 0, with one unpaired electron and 86% of the atoms' spin on one Ti, it has 1 Li at 2.29 Å, 2 Ti at 2.34 to 2.40 Å and 3 O at 2.67 to 2.77 Å, where O had 2 Ti at 1.77 to 1.96 Å, 1 Li at 2.00 Å and 3 O at 2.64 to 2.72 Å, and lies 0.7 Å off the site, and one Li atom has moved 0.8 Å away from the defect's site.", "With self-interaction taken out, the study in r²SCAN traps an electron 0.75 eV from the conduction-band bottom, at a charge of 0. Methods can differ by half an eV or more on such a carrier, even on one structure.", "At a charge of −1 the extra electrons spread widely from each of the search's usual starting structures that settled in PBEsol, whose conduction band lies too low. So four distorted starting structures were relaxed again at a k-point where that band lies 0.06 eV higher. None gave a settled structure with those electrons localised in the gap. A DX centre isn't ruled out."], "on_the_method": {"known_error": "Twenty donors' levels were 0.13 eV from measured ones on average, but the eight deeper than 0.1 eV were 0.3 off and the worst 1.2."}}, "run_times": {"this_property": ["Our DFT code, r²SCAN single point (21 atoms, 36 k-points): 12 s on 4 vCPUs (Intel Xeon).", "Our DFT code, HSE06 single point with band energies (21 atoms, 25 k-points, bands at 5 k-points): 92 s on 16 vCPUs (Intel Xeon).", "Our DFT code, r²SCAN single point with band energies (21 atoms, 80 k-points, bands at 4 k-points): 22 s on 4 vCPUs (Intel Xeon).", "Our DFT code, r²SCAN DFPT Γ-point phonons, permittivity and Born charges with their ground state (21 atoms, 36 k-points, further k-points of its own for the field's response): 48 s on 16 vCPUs (AMD EPYC).", "pydefect, finite-size charge corrections, 23 runs: 2 to 5 s each on 4 vCPUs, summing to 66 s.", "Its runs, timed or not, include those on the perfect crystal, and the semilocal search for the defect's structures."]}}